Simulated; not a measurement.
{"material": "amorphous SiO₂/largely crystalline HfO₂ with an oxide layer of 50% Sc and 50% Te", "family": "dipole layers between amorphous silica and largely crystalline hafnia", "design": {"dopant": "Sc", "codopant": "Te", "share": 50}, "added_cations_1e14_per_cm2": {"Sc": 3.63, "Te": 3.63}, "method": "Learned potentials made this structure. NEP89 quenched the two films, and PET-MAD relaxed them, and then, with every mass set to 25 u, melted the middle of the stack at 5000 K, held it at 3200 K for 4.5 ps, cooled it to 1400 K in 9 ps and then to 100 K, and relaxed it. r²SCAN at 500 eV (PAW, Γ point, dipole correction) then relaxed it for up to 12 steps, towards 0.12 eV/Å. Atoms tagged 0 stayed where the potentials put them, and those tagged 2 moved as one body. The undoped stacks' and crystalline oxides' values were calculated beforehand in the DFT code, with the same PAW files. A threshold shift is the vacuum step of a blank, which is the same stack with a layer of HfO₂, less this stack's.", "check_against_measurements": "This method missed its check: for six elements, differences between mean shifts were 0.32 V off, where 0.25 was allowed and predicting no change gives 0.44. That supports a large change's direction, and not its size. The other quantities are unchecked. Measured with Sc alone, in other stacks: −0.05 V for a whole film of its oxide, with fixed charge taken out (Adachi et al., ECS Transactions 11(4), 157, 2007). No measured shift was compared for Te.", "limits": "There is no silicon channel, gate metal or fixed charge, and the layer was put at the interface by hand. The potentials have no explicit long-range electrostatics. PET-MAD's energies favour large dipoles more than r²SCAN's do, so it probably exaggerates differences between layers. The slab's free faces can set its gap. The melt's height is fixed by an assumed volume for each oxide, which the added thickness mostly repeats.", "note": "This is one small glass. Its step scatters from glass to glass by 0.6 to 1.2 V, depending on the layer, so only the mean of many is a prediction. A state's shares are as the DFT code divides it among the atoms, and another division would give other shares.", "zero_of_the_shifts": "The blank only adds HfO₂ to HfO₂, which should shift nothing, yet its vacuum step lies 0.26 ± 0.05 V from that of the stack with no layer, for an unknown cause. So the zero of these shifts is unsure by about that much, and those from the blank were mostly more negative than the measured ones.", "threshold_shift_of_all_cells_V": {"mean": -0.511, "standard_error": 0.065, "cells": 126, "mean_from_the_stack_with_no_layer": -0.248}, "r2SCAN": {"vacuum_step_hafnia_less_silica_eV": 0.026, "slab_gap_eV": 2.456, "highest_filled_state_shares": {"Si": 0.0, "O": 0.95, "Hf": 0.05, "Te": 0.0, "Sc": 0.0}, "lowest_empty_state_shares": {"Si": 0.04, "O": 0.43, "Hf": 0.0, "Te": 0.53, "Sc": 0.0}, "threshold_shift_V": -1.506, "largest_force_left_eV_per_angstrom": 0.103, "dopants": {"Sc": {"effective_coordination_number": 4.86, "oxygen_bond_angstrom": 2.049, "share_of_its_oxygens_on_Si": 0.35, "share_of_its_oxygens_on_Hf": 0.53}, "Te": {"effective_coordination_number": 2.97, "oxygen_bond_angstrom": 1.885, "share_of_its_oxygens_on_Si": 0.42, "share_of_its_oxygens_on_Hf": 0.5}}, "Si_O_Si_bridges": 42, "oxygens_on_one_Si": 12, "O_O_bonds": 0}, "structure_from_the_learned_potentials": {"cell_angstrom": [10.5, 10.5, 29.0], "elements": "Si O Si O O O O O O Si O O Si O O O Si O O O Si O O O Si O O O O O Si O Si Si Si Si Si Si O O O O O Si Si O O O Si O O Si O Si Si O O Si O Si O O O O Si O O O O O Si O O Hf O O O O O O O O Hf Hf O Hf O O Hf O O O O O O O O O Hf Hf Hf Hf Hf Hf Hf O Hf O O O O O Hf Hf Hf Hf O O O Hf O O O Hf O O O Hf O O O O O Hf Hf O O O O Hf O Hf O O O O Te Sc O Sc O O O Te O Te O Te Sc O O O O Sc O O", "tags": "0010100110000100011111110000010100001110001101101101011001100100011011102112212211121121212121122212121112211112112122112222112222121221121212211111111111111111111111", "positions_angstrom": [[4.132, 8.754, 5.72], [2.688, 8.373, 5.018], [0.647, 9.848, 12.191], [7.721, 10.191, 6.081], [5.662, 9.851, 14.615], [3.812, 10.216, 6.327], [1.936, 1.716, 5.838], [4.007, 2.838, 10.0], [3.857, 8.781, 11.874], [5.612, 3.394, 6.431], [0.353, 2.418, 7.928], [10.269, 0.332, 6.434], [8.254, 7.881, 8.255], [9.443, 2.743, 10.123], [8.756, 3.938, 7.69], [3.432, 5.638, 8.138], [9.342, 2.672, 8.521], [1.52, 2.375, 10.383], [2.009, 6.482, 12.456], [6.31, 1.694, 10.312], [4.703, 8.311, 10.555], [5.783, 9.571, 10.41], [9.969, 4.35, 14.888], [1.48, 6.4, 9.863], [0.407, 1.832, 6.389], [3.043, 1.366, 8.107], [9.001, 9.326, 8.238], [4.945, 4.82, 6.008], [0.233, 7.231, 5.339], [10.38, 0.568, 11.433], [9.237, 6.753, 5.778], [3.624, 7.934, 9.418], [8.638, 3.799, 6.063], [2.546, 6.866, 8.763], [3.883, 5.871, 6.583], [1.753, 7.31, 5.865], [1.076, 7.036, 11.309], [6.048, 0.438, 11.348], [3.033, 0.291, 10.364], [9.83, 2.774, 5.562], [2.514, 5.866, 5.688], [5.71, 3.415, 8.036], [1.941, 3.694, 13.966], [0.089, 2.169, 11.154], [7.04, 8.724, 5.862], [4.695, 0.745, 12.235], [0.949, 8.65, 11.094], [8.46, 1.379, 8.043], [5.575, 3.035, 9.629], [2.061, 10.456, 12.775], [4.424, 7.41, 6.608], [7.127, 10.494, 14.197], [5.634, 8.903, 5.057], [5.948, 5.497, 11.43], [0.377, 3.307, 14.076], [9.16, 6.843, 7.401], [8.917, 5.226, 5.35], [2.845, 1.748, 9.669], [8.084, 7.251, 9.731], [3.354, 1.25, 6.539], [6.888, 8.104, 7.383], [10.022, 6.47, 11.596], [7.098, 3.296, 5.766], [4.581, 2.198, 6.027], [8.854, 0.055, 7.193], [10.404, 2.989, 12.525], [7.166, 0.064, 12.503], [1.863, 7.658, 7.485], [7.465, 5.857, 12.081], [5.57, 6.981, 10.849], [3.389, 10.352, 11.882], [8.114, 7.74, 5.115], [9.126, 1.582, 23.928], [4.436, 10.263, 16.314], [7.924, 5.019, 20.152], [6.316, 1.579, 23.978], [9.126, 5.084, 23.926], [5.964, 9.493, 17.429], [1.386, 3.33, 22.166], [3.882, 8.58, 23.929], [5.064, 8.678, 19.853], [2.776, 0.74, 15.574], [1.366, 8.824, 18.28], [10.421, 10.329, 23.555], [8.108, 1.925, 17.385], [4.421, 3.103, 19.809], [3.877, 1.587, 23.924], [8.101, 1.346, 20.151], [7.754, 1.581, 22.455], [2.874, 1.685, 20.396], [3.918, 6.83, 21.969], [6.174, 3.359, 18.637], [9.132, 8.582, 23.929], [7.297, 1.542, 14.68], [8.384, 9.828, 18.239], [3.874, 5.084, 23.93], [6.316, 5.08, 23.979], [3.911, 3.337, 21.969], [6.367, 5.41, 18.464], [5.171, 6.831, 23.555], [6.548, 9.936, 19.297], [2.505, 5.082, 22.453], [8.439, 3.14, 19.081], [8.964, 6.849, 19.791], [3.893, 6.875, 19.832], [6.637, 3.331, 22.165], [10.423, 6.831, 23.55], [9.265, 7.341, 16.144], [3.918, 5.916, 14.902], [8.099, 4.595, 17.472], [0.873, 0.109, 19.222], [9.163, 3.33, 21.971], [2.841, 6.525, 16.625], [1.398, 4.51, 18.82], [7.753, 5.081, 22.455], [3.508, 10.383, 19.892], [9.166, 10.329, 21.971], [1.067, 5.081, 23.976], [10.335, 8.331, 19.518], [9.538, 10.231, 19.841], [1.066, 1.58, 23.982], [6.323, 8.582, 23.98], [6.64, 10.33, 22.163], [5.166, 3.331, 23.553], [6.484, 7.054, 15.649], [0.398, 10.21, 16.642], [6.642, 6.832, 22.168], [5.174, 10.329, 23.553], [1.39, 10.331, 22.167], [3.916, 10.328, 21.972], [7.929, 8.737, 20.429], [9.166, 6.832, 21.969], [7.498, 7.11, 18.426], [2.509, 8.582, 22.455], [2.502, 1.581, 22.456], [10.405, 3.168, 18.922], [2.488, 5.216, 20.37], [1.392, 6.833, 22.161], [10.25, 5.833, 18.671], [10.417, 3.33, 23.555], [3.158, 9.881, 17.925], [7.758, 8.581, 22.456], [1.073, 8.579, 23.978], [2.548, 8.612, 20.339], [5.127, 5.196, 20.073], [4.63, 6.302, 17.811], [5.131, 7.48, 14.48], [10.269, 8.811, 15.282], [2.33, 6.991, 18.522], [9.762, 5.446, 16.589], [10.354, 9.091, 13.341], [4.912, 5.016, 12.51], [3.908, 8.296, 15.682], [1.264, 1.386, 16.449], [1.393, 7.911, 16.357], [8.413, 7.416, 11.594], [1.47, 5.061, 16.823], [6.801, 2.618, 16.244], [3.08, 5.06, 13.272], [5.227, 0.976, 19.586], [3.137, 3.482, 18.43], [8.202, 9.544, 14.968], [0.294, 1.811, 14.853], [7.626, 8.427, 16.773], [5.296, 1.549, 16.574], [6.193, 4.369, 10.315]]}, "structure_after_r2SCAN": {"cell_angstrom": [10.5, 10.5, 29.0], "elements": "Si O Si O O O O O O Si O O Si O O O Si O O O Si O O O Si O O O O O Si O Si Si Si Si Si Si O O O O O Si Si O O O Si O O Si O Si Si O O Si O Si O O O O Si O O O O O Si O O Hf O O O O O O O O Hf Hf O Hf O O Hf O O O O O O O O O Hf Hf Hf Hf Hf Hf Hf O Hf O O O O O Hf Hf Hf Hf O O O Hf O O O Hf O O O Hf O O O O O Hf Hf O O O O Hf O Hf O O O O Te Sc O Sc O O O Te O Te O Te Sc O O O O Sc O O", "tags": "0010100110000100011111110000010100001110001101101101011001100100011011102112212211121121212121122212121112211112112122112222112222121221121212211111111111111111111111", "positions_angstrom": [[4.132, 8.754, 5.72], [2.688, 8.373, 5.018], [0.532, 9.888, 12.1], [7.721, 10.191, 6.081], [5.465, 10.072, 14.502], [3.812, 10.216, 6.327], [1.936, 1.716, 5.838], [3.937, 2.884, 9.969], [3.77, 8.836, 11.831], [5.612, 3.394, 6.431], [0.353, 2.418, 7.928], [10.269, 0.332, 6.434], [8.254, 7.881, 8.255], [9.394, 2.806, 10.104], [8.756, 3.938, 7.69], [3.432, 5.638, 8.138], [9.342, 2.672, 8.521], [1.471, 2.47, 10.376], [1.972, 6.572, 12.397], [6.236, 1.743, 10.251], [4.66, 8.344, 10.558], [5.694, 9.622, 10.364], [9.691, 4.669, 14.69], [1.445, 6.419, 9.83], [0.407, 1.832, 6.389], [3.043, 1.366, 8.107], [9.001, 9.326, 8.238], [4.945, 4.82, 6.008], [0.233, 7.231, 5.339], [10.326, 0.657, 11.374], [9.237, 6.753, 5.778], [3.622, 7.931, 9.4], [8.638, 3.799, 6.063], [2.546, 6.866, 8.763], [3.883, 5.871, 6.583], [1.753, 7.31, 5.865], [1.007, 7.083, 11.258], [5.931, 0.504, 11.28], [2.876, 0.326, 10.326], [9.83, 2.774, 5.562], [2.514, 5.866, 5.688], [5.71, 3.415, 8.036], [1.724, 3.925, 14.007], [0.035, 2.262, 11.145], [7.04, 8.724, 5.862], [4.558, 0.822, 12.134], [0.863, 8.692, 11.009], [8.46, 1.379, 8.043], [5.507, 3.087, 9.621], [1.943, 10.447, 12.74], [4.424, 7.41, 6.608], [6.916, 10.754, 14.105], [5.634, 8.903, 5.057], [5.891, 5.52, 11.463], [0.146, 3.568, 14.029], [9.16, 6.843, 7.401], [8.917, 5.226, 5.35], [2.77, 1.798, 9.652], [8.051, 7.303, 9.744], [3.354, 1.25, 6.539], [6.888, 8.104, 7.383], [9.968, 6.498, 11.548], [7.098, 3.296, 5.766], [4.581, 2.198, 6.027], [8.854, 0.055, 7.193], [10.314, 3.127, 12.467], [7.046, 0.194, 12.428], [1.863, 7.658, 7.485], [7.432, 5.825, 12.052], [5.534, 7.034, 10.923], [3.266, 10.39, 11.834], [8.114, 7.74, 5.115], [8.766, 1.958, 23.74], [4.144, 10.552, 16.141], [7.581, 5.369, 19.954], [5.957, 1.955, 23.79], [8.767, 5.46, 23.738], [5.643, 9.825, 17.286], [1.027, 3.706, 21.979], [3.522, 8.956, 23.741], [4.721, 9.071, 19.694], [2.476, 1.028, 15.385], [1.05, 9.156, 18.13], [10.061, 10.704, 23.367], [7.766, 2.279, 17.196], [4.079, 3.495, 19.626], [3.517, 1.962, 23.736], [7.748, 1.708, 19.952], [7.394, 1.957, 22.267], [2.521, 2.081, 20.194], [3.558, 7.206, 21.781], [5.821, 3.732, 18.408], [8.773, 8.958, 23.741], [6.996, 1.832, 14.493], [8.054, 10.202, 18.072], [3.514, 5.46, 23.742], [5.956, 5.456, 23.792], [3.552, 3.713, 21.781], [6.043, 5.778, 18.259], [4.811, 7.207, 23.367], [6.213, 10.324, 19.15], [2.146, 5.458, 22.265], [8.102, 3.507, 18.9], [8.636, 7.203, 19.627], [3.568, 7.253, 19.658], [6.277, 3.707, 21.978], [10.064, 7.207, 23.363], [8.993, 7.666, 16.029], [3.731, 6.156, 14.836], [7.784, 4.952, 17.29], [0.553, 0.456, 19.055], [8.803, 3.706, 21.784], [2.536, 6.834, 16.48], [1.064, 4.851, 18.655], [7.394, 5.457, 22.267], [3.166, 10.775, 19.716], [8.806, 10.705, 21.783], [0.708, 5.457, 23.788], [9.981, 8.693, 19.312], [9.211, 10.598, 19.674], [0.707, 1.956, 23.794], [5.963, 8.958, 23.793], [6.28, 10.706, 21.975], [4.807, 3.707, 23.365], [6.23, 7.317, 15.613], [0.136, 10.509, 16.518], [6.282, 7.208, 21.98], [4.814, 10.705, 23.365], [1.03, 10.707, 21.979], [3.557, 10.704, 21.784], [7.591, 9.112, 20.246], [8.807, 7.208, 21.781], [7.179, 7.473, 18.279], [2.15, 8.958, 22.267], [2.143, 1.957, 22.268], [10.061, 3.508, 18.701], [2.159, 5.563, 20.19], [1.033, 7.209, 21.973], [9.93, 6.171, 18.526], [10.057, 3.706, 23.367], [2.841, 10.243, 17.74], [7.399, 8.957, 22.268], [0.714, 8.955, 23.79], [2.199, 8.984, 20.131], [4.805, 5.572, 19.88], [4.303, 6.705, 17.659], [4.917, 7.707, 14.407], [10.02, 9.095, 15.164], [1.99, 7.314, 18.358], [9.464, 5.758, 16.435], [10.138, 9.138, 13.179], [4.849, 5.03, 12.533], [3.63, 8.583, 15.483], [1.036, 1.66, 16.374], [1.121, 8.226, 16.182], [8.349, 7.405, 11.617], [1.138, 5.395, 16.662], [6.482, 2.938, 16.034], [2.992, 5.138, 13.266], [4.882, 1.364, 19.4], [2.828, 3.879, 18.222], [8.017, 9.873, 14.891], [-0.014, 2.123, 14.858], [7.357, 8.791, 16.672], [4.997, 1.85, 16.343], [6.09, 4.433, 10.296]]}, "run_times": ["melt and quench of 2 cells with the learned potential PET-MAD, 64 runs (166 atoms): 2,055 to 4,814 s each on 4 vCPUs (AMD EPYC, Intel Xeon).", "r²SCAN relaxation, 128 runs (166 atoms): 116 to 928 s each on 16 vCPUs (AMD EPYC, Intel Xeon).", "HSE06 single point, 4 runs (166 atoms): 445 to 542 s each on 16 vCPUs (AMD EPYC)."]}